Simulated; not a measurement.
{"formula": "YAlO3", "space_group": "Pnma", "property": "relaxed structure and ground state", "method": {"name": "vdW-DF3-opt2", "program": "VASP 6.6.1", "in_general": "The crystal is relaxed with density functional theory in VASP, a plane-wave PAW code, using vdW-DF3-opt2, a nonlocal van der Waals functional, with spin. DFT starts from a learned potential's guess (PET-MAD or PET-OMat) where that lies near the starting structure, and from the starting structure too where the guess goes far. A few collinear magnetic orders are tried wherever a moment survives, and the relaxation keeps the starting symmetry unless such an order lowers it. All this is at 0 K, for perfectly ordered crystals, without zero-point energy, spin–orbit coupling or a Hubbard U. VASP gives the energies, forces and stresses, and our own optimiser moves the atoms and the cell, with the stress corrected for the finite cutoff."}, "structure": {"cell": {"a": 5.335, "b": 7.394, "c": 5.188}, "sites": [["Y", "4c", 0.0521, 0.25, 0.4876], ["Al", "4a", 0, 0, 0], ["O", "4c", 0.4772, 0.25, 0.586], ["O", "8d", 0.2062, 0.5453, 0.7055]], "relaxed_in": "vdW-DF3-opt2", "starting_structure": "a calculated one from the Materials Project", "before_relaxation": {"space_group": "Pnma", "cell": {"a": 5.317, "b": 7.372, "c": 5.176}, "sites": [["Y", "4c", 0.0523, 0.25, 0.4881], ["Al", "4a", 0, 0, 0], ["O", "4c", 0.4787, 0.25, 0.5832], ["O", "8d", 0.2066, 0.5439, 0.7063]]}}, "values": {"volume_Å3_per_atom": 10.23, "density_g_per_cm3": 5.32, "formation_energy_eV_per_atom": -3.591, "band_gap_eV": 5.65, "least_direct_gap_eV": 5.67, "magnetic_order": "none"}, "notes_on_the_results": {"notes": ["Relaxed YAlO₃: space group Pnma, 20 atoms in the primitive cell, 10.23 Å³ per atom, 5.32 g/cm³", "Neighbours: Y has 8 O at 2.25 to 2.59 Å [1 more O at 3.00 Å]. Al has 6 O (4 at 1.91 and 2 at 1.92 Å) [AlO₆ octahedron]. O1 has 2 Al at 1.91 Å (152° apart) and 2 Y at 2.25 and 2.32 Å. O2 has 2 Al at 1.91 and 1.92 Å (152° apart) and 3 Y (1 at 2.28, 1 at 2.47 and 1 at 2.59 Å). The shortest Y–Al distance is 3.02 Å, Y–Y 3.63 Å and Al–Al 3.70 Å.", "Formation energy: −3.591 eV per atom, from hcp Y (space group P6_3/mmc), fcc Al (space group Fm-3m) and O₂ molecules.", "Magnetism: no moments survive from a start with parallel spins.", "Band gap (vdW-DF3-opt2): 5.65 eV, indirect, from Γ to a point near k = (0, 0, 0.2). At their nearest, the two edges' k-points lie 0.24 Å⁻¹ apart. The least direct gap is 5.67 eV, at Γ. Here k is in the reciprocal axes of the conventional cell."]}, "run_times": {"this_calculation": ["VASP, vdW-DF3-opt2 single point, 2 runs (20 atoms): 70 s (96 k-points) and 83 s (24 k-points, spin-polarised, light settings) on 32 vCPUs (Intel Xeon).", "The learned potential PET-OMat, finite-difference Hessian to precondition DFT's relaxation (20 atoms): 13 s on 4 vCPUs (AMD EPYC).", "VASP, vdW-DF3-opt2 relaxation (20 atoms, 24 k-points, 6 steps): 3.9 min on 32 vCPUs (Intel Xeon).", "VASP, vdW-DF3-opt2 single point with band energies (20 atoms, 54 k-points, bands at 93 k-points): 4.4 min on 32 vCPUs (AMD EPYC).", "Together these used 5.8 vCPU-hours."]}}